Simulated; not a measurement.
{"formula": "YAg2CuF8", "space_group": "P-1", "property": "phonon spectrum", "method": {"name": "harmonic phonons by finite displacements in r²SCAN", "program": "Our DFT code for the forces and phonopy 4.13 for the interpolation, with our own scripts for the force constants and sums", "known_error": "In our tests of r²SCAN, 11 of 136 crystals with a measured structure had an imaginary mode, and in 7 crystals whose lowest mode was at 20i to 73i cm⁻¹, VASP's lay within 9 cm⁻¹ of it."}, "notes": ["The force constants are from frozen waves at 8 distinct wavevectors, on a superlattice that is at least 7 Å across. The softest waves were calculated again with more k-points.", "The electrons are smeared by 0.15 eV, which weakens any anomaly that comes from the Fermi surface.", "The zone's boundary is listed only where a wave doubles the cell.", "The forces are those of its calculated ferrimagnetic order at 0 K.", "The k-points can move a metal's low modes far: in our tests a denser mesh raised one by half in one metal, and made a large imaginary one real in another.", "The spectrum is that of this magnetic state, and weak moments that the real metal lacks could hide an instability.", "The dispersion's lines are in the reciprocal axes of the conventional cell, and run from Γ up to the wave that doubles the primitive cell. A point with * is interpolated, which is least sure for the lowest branches, and can make a real mode imaginary. On a superlattice under 10 Å across, a low mode with * can be off by half or more, as one was in our test of HfVGe.", "A negative frequency is an imaginary one.", "Wavevectors q are in the reciprocal axes of the conventional cell.", "The remaining notes are on the crystal's structure and ground state.", "Without a U, r²SCAN can turn an insulating oxide or halide with moments into a metal.", "r²SCAN can give a metal moments that are too large, or that the real one lacks, and can choose the wrong order."], "caution": "Some of these results are doubtful; see the notes after them.", "structure": {"cell": {"a": 3.895, "b": 5.316, "c": 7.86, "alpha": 87.85, "beta": 89.47, "gamma": 87.26}, "sites": [["Ag", "2i", 0.4775, 0.4789, 0.2683], ["Y", "1a", 0, 0, 0], ["Cu", "1b", 0, 0, 0.5], ["F", "2i", 0.02, 0.1332, 0.277], ["F", "2i", 0.0216, 0.3374, 0.8281], ["F", "2i", 0.3764, 0.761, 0.4673], ["F", "2i", 0.4995, 0.7859, 0.9454]], "relaxed_in": "r²SCAN", "starting_structure": "a calculated one from the Alexandria database"}, "values": {"has_imaginary_modes": true, "most_imaginary_frequency_cm-1": -49, "most_imaginary_at": "q = (1/2, 0, 1/2)", "highest_frequency_cm-1": 537, "optical_frequencies_at_gamma_cm-1": [71, 78, 92, 95, 101, 108, 110, 117, 131, 132, 132, 161, 171, 180, 195, 207, 220, 229, 231, 244, 262, 283, 294, 297, 332, 333, 349, 350, 383, 414, 440, 484, 510], "frequencies_at_zone_boundary_cm-1": {"q = (1/2, 0, 1/2)": [-49, 28, 33, 73, 73, 84, 88, 102, 107, 126, 136, 142, 147, 150, 154, 180, 199, 219, 224, 226, 238, 240, 255, 258, 287, 303, 306, 321, 322, 328, 353, 397, 416, 423, 464, 537], "q = (1/2, 0, 0)": [-46, 44, 66, 66, 76, 83, 90, 95, 106, 111, 134, 140, 140, 148, 153, 168, 192, 219, 223, 223, 245, 253, 258, 266, 290, 292, 306, 320, 323, 345, 354, 379, 416, 429, 492, 510], "q = (1/2, 1/2, 1/2)": [6, 43, 51, 69, 71, 89, 96, 112, 112, 117, 124, 143, 152, 164, 174, 180, 192, 192, 228, 230, 240, 248, 264, 282, 287, 303, 308, 311, 326, 330, 350, 389, 404, 418, 466, 536], "q = (1/2, 1/2, 0)": [29, 48, 61, 65, 66, 80, 88, 99, 103, 120, 131, 134, 150, 161, 175, 185, 198, 218, 226, 229, 242, 251, 274, 276, 276, 292, 308, 312, 331, 342, 343, 376, 413, 421, 492, 510], "q = (0, 0, 1/2)": [29, 45, 57, 65, 66, 82, 90, 96, 108, 117, 124, 127, 145, 147, 170, 184, 190, 200, 200, 210, 212, 225, 253, 257, 269, 291, 297, 331, 337, 346, 367, 367, 406, 445, 464, 537], "q = (0, 1/2, 1/2)": [48, 61, 67, 70, 71, 80, 86, 102, 102, 107, 130, 137, 137, 148, 158, 165, 195, 205, 214, 220, 237, 240, 247, 270, 275, 292, 301, 314, 336, 337, 346, 357, 414, 441, 467, 535], "q = (0, 1/2, 0)": [50, 61, 63, 66, 75, 78, 84, 102, 103, 119, 123, 129, 137, 146, 158, 178, 190, 203, 209, 210, 238, 240, 250, 271, 279, 285, 311, 318, 324, 340, 346, 357, 424, 443, 483, 509]}, "dispersion_cm-1": {"(ζ, 0, 0)": {"ζ = 0": [0, 0, 0, 71, 78, 92, 95, 101, 108, 110, 117, 131, 132, 132, 161, 171, 180, 195, 207, 220, 229, 231, 244, 262, 283, 294, 297, 332, 333, 349, 350, 383, 414, 440, 484, 510], "ζ = 1/4*": [24, 35, 42, 64, 76, 86, 93, 101, 106, 108, 114, 129, 146, 148, 157, 179, 189, 201, 210, 224, 237, 245, 260, 267, 278, 288, 300, 319, 334, 345, 354, 390, 415, 431, 486, 510], "ζ = 1/2": [-46, 44, 66, 66, 76, 83, 90, 95, 106, 111, 134, 140, 140, 148, 153, 168, 192, 219, 223, 223, 245, 253, 258, 266, 290, 292, 306, 320, 323, 345, 354, 379, 416, 429, 492, 510]}, "(0, ζ, 0)": {"ζ = 0": [0, 0, 0, 71, 78, 92, 95, 101, 108, 110, 117, 131, 132, 132, 161, 171, 180, 195, 207, 220, 229, 231, 244, 262, 283, 294, 297, 332, 333, 349, 350, 383, 414, 440, 484, 510], "ζ = 1/4*": [28, 36, 64, 69, 77, 82, 91, 92, 106, 113, 117, 130, 138, 150, 166, 172, 182, 197, 207, 217, 223, 242, 248, 267, 275, 284, 305, 325, 335, 344, 353, 368, 415, 445, 483, 510], "ζ = 1/2": [50, 61, 63, 66, 75, 78, 84, 102, 103, 119, 123, 129, 137, 146, 158, 178, 190, 203, 209, 210, 238, 240, 250, 271, 279, 285, 311, 318, 324, 340, 346, 357, 424, 443, 483, 509]}, "(0, 0, ζ)": {"ζ = 0": [0, 0, 0, 71, 78, 92, 95, 101, 108, 110, 117, 131, 132, 132, 161, 171, 180, 195, 207, 220, 229, 231, 244, 262, 283, 294, 297, 332, 333, 349, 350, 383, 414, 440, 484, 510], "ζ = 1/4*": [19, 28, 43, 67, 75, 85, 91, 100, 107, 118, 121, 128, 137, 142, 163, 175, 187, 193, 208, 213, 224, 228, 248, 259, 277, 289, 299, 331, 336, 347, 356, 378, 410, 442, 471, 526], "ζ = 1/2": [29, 45, 57, 65, 66, 82, 90, 96, 108, 117, 124, 127, 145, 147, 170, 184, 190, 200, 200, 210, 212, 225, 253, 257, 269, 291, 297, 331, 337, 346, 367, 367, 406, 445, 464, 537]}}, "density_of_states": {"bin_width_cm-1": 40, "percent_of_modes": [3, 11, 13, 12, 9, 10, 9, 10, 9, 3, 5, 2, 2, 2], "percent_imaginary": 0.8}, "mean_frequency_cm-1": null, "zero_point_energy_meV_per_atom": null, "vibrational_entropy_J_per_K_mol_atoms": null, "isochoric_heat_capacity_J_per_K_mol_atoms": null}, "ground_state": {"method": "r²SCAN", "program": "our DFT code", "energy_above_hull_meV_per_atom": 68, "magnetic_order": "ferrimagnetic"}, "notes_on_the_results": {"notes": ["There are imaginary modes at 2 of the 8 wavevectors that were calculated. The lowest calculated mode is 49i cm⁻¹ at q = (1/2, 0, 1/2). It has 72% of its kinetic energy on F and 25% on Ag. F moves furthest. So in r²SCAN the crystal would distort at 0 K, but that functional can invent such a mode in a magnetic metal. In our test it gave a stable ferromagnet (hcp Co) a mode of about 250i cm⁻¹ in two codes, where PBEsol has a real one at 266 cm⁻¹.", "The sums over the modes don't count as values, since they need every mode to be real. With every imaginary mode, which is 0.8% of all, taken as a real one of the same size, the sums over the zone give a mean frequency of 220 cm⁻¹, a zero-point energy of 41.0 meV per atom, and at 298 K an entropy of 30.2 and a heat capacity of 22.2 J/(K·mol of atoms). The lowest gap in the spectrum runs from 447 to 464 cm⁻¹.", "It's calculated as a metal, without LO–TO splitting, so if the real crystal has a gap, the top of each band of modes may be too low.", "The remaining notes are on the crystal's structure and ground state.", "The ground state's Fermi level lies about 0.2 eV below a gap of about 1.1 eV, with 1 hole between them for every 12 atoms."]}, "run_times": {"this_property": ["Our DFT code, r²SCAN single point, 278 runs (spin-polarised): from 20 s (12 atoms, 384 k-points) to 8.4 min (24 atoms, 432 k-points) on 16 vCPUs, summing to 13 h.", "phonopy, phonon spectrum and thermal properties from given force constants (12 atoms): 3 s on 4 vCPUs (Intel Xeon).", "phonopy, phonon density of states from given force constants (12 atoms): 2 s on 4 vCPUs (Intel Xeon).", "phonopy, phonon dispersion from given force constants (12 atoms): 2 s on 4 vCPUs (AMD EPYC).", "Together these used 202 vCPU-hours."]}}